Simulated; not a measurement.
{"formula": "Ag2CuAlO4", "space_group": "P2/m", "property": "altermagnetism and spin splitting", "method": {"name": "r²SCAN+U (U = 3 eV on Cu)", "program": "dft", "known_error": "Its classing of a given order agreed with a second analysis for all 137 antiferromagnets in our tests, so it is as sure as the calculated order and structure."}, "notes": ["These values belong to the calculated collinear order, which may well not be the real one, and another order would have others.", "In the calculated order, spins are parallel out to 2.92 Å, and opposed in all of the Cu–Cu pairs at 5.07 Å and in 2/3 at 5.84 Å. The real crystal's pattern can be another.", "The remaining notes are on the crystal's structure and ground state.", "In our tests on ten oxides and oxychlorides of divalent Cu, the gap in r²SCAN with a U missed measured ones by 0.4 eV on average, and was from 1.0 too narrow to 0.4 too wide.", "r²SCAN+U can choose the wrong magnetic order, or give one to a crystal that really has none.", "Where Cu is beyond divalent, the gap and the moments can be false: r²SCAN with a U gave both to LaCuO₃, whose films are paramagnetic metals (Wang et al., arXiv:2504.07369, 2025)."], "structure": {"cell": {"a": 5.069, "b": 2.918, "c": 6.365, "beta": 105.39}, "sites": [["Ag", "1a", 0, 0, 0], ["Ag", "1e", 0.5, 0.5, 0], ["Cu", "1f", 0, 0.5, 0.5], ["Al", "1g", 0.5, 0, 0.5], ["O", "2m", 0.1268, 0, 0.3389], ["O", "2n", 0.3993, 0.5, 0.66]], "relaxed_in": "r²SCAN+U (U = 3 eV on Cu)", "starting_structure": "a calculated one, made by putting other elements into a structure from the Materials Project or the Crystallography Open Database and relaxing it with the learned potential PET-OMat"}, "values": {"is_altermagnet": false, "largest_spin_moment_within_a_sphere_μB": 0.94}, "ground_state": {"method": "r²SCAN+U", "program": "dft", "energy_above_hull_meV_per_atom": 9, "magnetic_order": "antiferromagnetic"}, "notes_on_the_results": {"notes": ["It isn't an altermagnet, since a translation takes one spin's atoms to the other's, which makes the two spins' bands the same at every k-point. None of the orders that were searched is one."]}}